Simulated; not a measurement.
{"formula": "RbBe2F5", "space_group": "C2", "property": "electric field gradients and quadrupole couplings", "method": {"name": "r²SCAN", "program": "dft", "known_error": "In our tests on 74 crystals, 83 quadrupole couplings of various elements lay typically 10% from the measured ones, and within 25% four times in five, though small ones can be far off."}, "notes": ["The gradients are for atoms at rest. Vzz is the tensor's principal value of largest size. A coupling is the size of eQVzz/h, for the isotope's tabulated quadrupole moment Q (Stone, IAEA, INDC(NDS)-0833, 2021). A site's number counts its element's sites in the structure's order.", "The remaining notes are on the crystal's structure and ground state.", "The gap of a halide in r²SCAN is typically 25 to 35% too narrow, by our tests."], "values": {"sites": {"Rb": {"Vzz_1e21_V_per_m2": 4.67, "asymmetry": 0.11, "Vzz_axis": "at 67° to its shortest bond (to F)", "isotope": "87Rb", "quadrupole_coupling_size_MHz": 15.1, "highest_NQR_line_MHz": 7.55}, "Be": {"Vzz_1e21_V_per_m2": -0.36, "asymmetry": 0.12, "isotope": "9Be", "quadrupole_coupling_size_MHz": 0.461, "highest_NQR_line_MHz": 0.231}, "F1": {"Vzz_1e21_V_per_m2": 8.11, "asymmetry": 0.35}, "F2": {"Vzz_1e21_V_per_m2": 5.36, "asymmetry": 0.12}, "F3": {"Vzz_1e21_V_per_m2": 8.75, "asymmetry": 0.36}}}, "structure": {"cell": {"a": 8.184, "b": 4.474, "c": 6.157, "beta": 94.76}, "sites": [["Rb", "2a", 0, 0, 0], ["Be", "4c", 0.1657, 0.5839, 0.5885], ["F", "2b", 0, 0.7378, 0.5], ["F", "4c", 0.1622, 0.4804, 0.8179], ["F", "4c", 0.1967, 0.3265, 0.4248]], "relaxed_in": "r²SCAN", "starting_structure": "a calculated one from the Materials Project"}, "ground_state": {"method": "r²SCAN", "program": "dft", "energy_above_hull_meV_per_atom": 0, "magnetic_order": "none"}, "notes_on_the_results": {"notes": ["The remaining notes are on the crystal's structure and ground state.", "The crystal's relaxation began in space group P1 with 8 atoms in the primitive cell, and ended within 0.03 Å of the higher symmetry of space group C2."]}, "run_times": {"this_property": ["r²SCAN single point with electric field gradients (8 atoms, 336 k-points): 17 s on 4 vCPUs (AMD EPYC)."]}}